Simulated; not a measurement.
{"formula": "Sr2Sn3", "space_group": "P4/mbm", "property": "orbital make-up of the electronic states", "method": {"name": "r²SCAN, with Löwdin's projections of the states", "program": "our DFT code", "known_error": "In our tests on 61 crystals, our DFT code and VASP agreed within 0.05 eV on a centre and 1 point on a share nine times in ten, but another choice of orbitals often changes a share by 10 to 60% of itself, and typically moves a centre by 0.1 eV, or by 0.3 for an early metal's d and 0.7 for a metal's p."}, "notes": ["Our DFT code projects the states on free atoms' orbitals, made orthogonal by Löwdin's method, and our own script averages over energy, so counts and shares are approximate.", "A shell's centre is the mean energy of the middle 80% of its filled states, over all its element's atoms, and its marks are the means around their 10% and 90% points. Its count includes its share of the bonds, so a formally empty shell has one too.", "Energies are from the Fermi level, and states are counted down to −17 eV. A shell may have gaps between its marks, so its centre is a mean and needn't be a level. Weight in a distant band can pull a mark far out, and the centre too.", "Densities of states are of both spins, and are converged to about 5%, except beside narrow peaks and in dips. Those at the Fermi level are averaged over about 0.1 eV, so beside a steep edge they take in its tail.", "The rest of the states lies in shells that aren't named, such as most elements' outer s, or in no orbital, as between the atoms. Most metals' empty p shells aren't projected on, so their neighbours' counts and shares take in part of that weight.", "The empty d shell of Sr is projected on for the shares, and not for the counts.", "The d shell of Sr is wide enough to take in part of the neighbours' states, so its weight at the Fermi level can be too high.", "These states are calculated without spin–orbit coupling, which would split Sn 5p."], "values": {"filled_shells": {"Sn 5s": {"electrons_per_atom": 1.6, "centre_eV": -6.95, "lower_mark_eV": -8.9, "upper_mark_eV": -3.0}, "Sn 5p": {"electrons_per_atom": 3.2, "centre_eV": -1.95, "lower_mark_eV": -5.5, "upper_mark_eV": -0.4}}, "states_at_the_fermi_level_per_eV_per_atom": 0.47, "mean_states_per_eV_per_atom_in_ranges_from_the_fermi_level": {"−1.5 to 0 eV": 0.65, "−0.3 to 0 eV": 0.53, "0 to 0.3 eV": 0.39, "0 to 1.5 eV": 0.36}, "shares_at_the_fermi_level_percent": {"Sn 5p": 60, "Sr 4d": 24, "Sn 5s": 12, "the rest": 3}, "states_at_the_fermi_level_per_eV_per_atom_of_its_element": {"Sr 4d": 0.28, "Sn 5s": 0.096, "Sn 5p": 0.48}}, "structure": {"cell": {"a": 8.087, "c": 4.973}, "sites": [["Sr", "4g", 0.175, 0.675, 0], ["Sn", "2b", 0, 0, 0.5], ["Sn", "4h", 0.3736, 0.8736, 0.5]], "relaxed_in": "r²SCAN", "starting_structure": "a calculated one from the Alexandria database"}, "ground_state": {"method": "r²SCAN", "program": "our DFT code", "energy_above_hull_meV_per_atom": 54, "magnetic_order": "none"}, "notes_on_the_results": {"notes": ["Within 1.5 eV of the Fermi level the density of states, per eV and atom and averaged over about 0.1 eV, is highest (0.90) at −1.45 eV. Within 1.5 eV of the Fermi level it is lowest (0.25) at +1.05 eV."]}, "run_times": {"this_property": ["Our DFT code, r²SCAN single point with density of states, 2 runs (10 atoms, 175 k-points, 832-point k-mesh for the density of states): 19 to 23 s each on 16 vCPUs (AMD EPYC).", "Of these, the runs added for the analysis of the shells (methods run: r²SCAN) used 5.1 vCPU-minutes.", "Of these, the runs added for the analysis of the Fermi level (methods run: r²SCAN) used 6.1 vCPU-minutes.", "A calculation may also rest on runs that weren't added for it."]}}